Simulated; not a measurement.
{"formula": "Nb3Sb3O13", "space_group": "Cm", "property": "electronic permittivity and Born charges", "method": {"name": "HSE06 perturbation theory, with the ions held, on the structure from r²SCAN", "program": "dft", "known_error": "In our tests of HSE06 on 19 crystals without moments, the electronic permittivity was typically 2% from the measured one, and at worst 35% too low."}, "notes": ["The indices and the reflectance, at normal incidence, hold well below the gap and above the vibrations, and the polarisability is by Clausius and Mossotti's relation. A single permittivity is a mean over directions, and the single index and the reflectance follow from the mean electronic permittivity. The principal indices are listed lowest first, and the birefringence is their spread.", "Tensors have x along a and y in the plane of a and b, and a Born tensor is that of the atom at its site's listed position, with a row for each direction of the field. An element's sites are numbered in the structure's order.", "The values leave out spin–orbit coupling.", "The remaining notes are on the crystal's structure and ground state.", "In a wide-gap oxide of Ti, V, Nb, Ta, Mo or W, the gap in r²SCAN is typically 0 to 15% below the measured edge of absorption, by our tests."], "caution": "Some of these results are doubtful; see the notes after them.", "values": {"electronic_permittivity": 4.25, "refractive_index": 2.06, "principal_refractive_indices": [1.987, 2.023, 2.17], "birefringence": 0.183, "reflectance_below_the_gap": 0.12, "electronic_polarisability_Å3_per_formula_unit": 36.6, "electronic_permittivity_tensor": [[3.98, 0, 0.06], [0, 4.71, 0], [0.06, 0, 4.06]], "born_charges_e": [{"site": "Nb1", "mean": 7.82, "tensor": [[8.12, 0, 0.85], [0, 6.93, 0], [0.89, 0, 8.41]]}, {"site": "Nb2", "mean": 7.29, "tensor": [[5.32, 0.9, 0.15], [0.39, 10.19, 0.6], [-0.08, 0.92, 6.35]]}, {"site": "Sb1", "mean": 5.97, "tensor": [[6.98, 0, -0.27], [0, 4.82, 0], [0.28, 0, 6.09]]}, {"site": "Sb2", "mean": 3.34, "tensor": [[3.22, 1.01, -0.14], [0.73, 3.68, 0.08], [-0.26, 0.37, 3.12]]}, {"site": "O1", "mean": -2.79, "tensor": [[-3.35, 0, 1.42], [0, -1.62, 0], [0.7, 0, -3.4]]}, {"site": "O2", "mean": -3.23, "tensor": [[-0.96, 0, -0.02], [0, -7.53, 0], [0.11, 0, -1.19]]}, {"site": "O3", "mean": -1.87, "tensor": [[-0.75, 0, 0.03], [0, -4.03, 0], [-0.05, 0, -0.82]]}, {"site": "O4", "mean": -3.11, "tensor": [[-0.93, 0, -0.06], [0, -7.17, 0], [0.06, 0, -1.24]]}, {"site": "O5", "mean": -2.96, "tensor": [[-3.89, 0, 1.07], [0, -1.56, 0], [1.87, 0, -3.43]]}, {"site": "O6", "mean": -2.49, "tensor": [[-4.02, -1.19, 0.24], [-1.69, -2.04, -0.04], [-0.08, -0.26, -1.41]]}, {"site": "O7", "mean": -2.8, "tensor": [[-2.77, -1.13, -0.18], [-1.55, -2.35, -0.8], [-0.48, -1.27, -3.27]]}, {"site": "O8", "mean": -2.3, "tensor": [[-2.6, -0.82, -0.1], [-0.67, -1.63, -0.41], [0.27, -0.5, -2.66]]}, {"site": "O9", "mean": -2.96, "tensor": [[-1.76, -1.23, -1.49], [-1.07, -2.78, -2.27], [-1.31, -1.99, -4.33]]}]}, "structure": {"cell": {"a": 13.012, "b": 7.399, "c": 7.472, "beta": 124.83}, "sites": [["Nb", "2a", 0, 0, 0], ["Nb", "4b", 0.2497, 0.2487, 0.5287], ["Sb", "2a", 1.0031, 0, 0.5086], ["Sb", "4b", 0.2533, 0.2625, 0.0884], ["O", "2a", 0.0632, 0, 0.8129], ["O", "2a", 0.3035, 0, 0.5558], ["O", "2a", 0.6778, 0, 0.9969], ["O", "2a", 0.7027, 0, 0.4576], ["O", "2a", 0.9487, 0, 0.1988], ["O", "4b", 0.1228, 0.1908, 0.565], ["O", "4b", 0.1414, 0.1891, 0.1838], ["O", "4b", 0.3707, 0.3137, 0.416], ["O", "4b", 0.3815, 0.3154, 0.8192]], "relaxed_in": "r²SCAN", "starting_structure": "a calculated one from the Materials Project"}, "ground_state": {"method": "r²SCAN", "program": "dft", "energy_above_hull_meV_per_atom": 30, "magnetic_order": "none"}, "notes_on_the_results": {"notes": ["The structure's stability wasn't tested in HSE06. In r²SCAN a vibration at Γ is imaginary, at 85i cm⁻¹."]}, "run_times": {"this_property": ["HSE06 single point (19 atoms, 2×2×2 k-mesh): 17 s on 16 vCPUs (Intel Xeon).", "HSE06 DFPT permittivity and Born charges with their ground state (19 atoms, 2×2×2 k-mesh, further k-points of its own for the field's response): 56 s on 16 vCPUs (AMD EPYC).", "Together these used 19 vCPU-minutes."]}}